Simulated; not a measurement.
{"formula": "Ca2InBiAs", "space_group": "P2_1/m", "property": "relaxed structure and formation energy", "method": {"name": "r²SCAN+rVV10", "program": "dft"}, "notes": ["A learned potential took the relaxation's first steps, and DFT finished it. No distortion of lower symmetry was looked for, except any that an order of spins or orbitals brings, so the crystal may be unstable against one.", "The values with spin–orbit coupling rest on a further run, with no atom moved. All the others leave it out.", "The hull is built from a list of measured and predicted phases of these elements, in the same method. Most of those were relaxed by a learned potential and then loosely by DFT, which in a few left the potential's cell as it was.", "Without spin–orbit coupling, which lowers free atoms of Tl, Pb, Bi and Po, the cohesive energy is too high.", "The states at the Fermi level are averaged over about 0.1 eV.", "A label such as Ca1 counts that element's sites, in the structure's order.", "Our list of phases has no other structure of this formula, so none was compared."], "values": {"formation_energy_eV_per_atom": -0.922, "energy_above_hull_meV_per_atom": 34, "cohesive_energy_eV_per_atom": 3.46, "band_gap_eV": 0.0, "states_at_fermi_level_per_eV_per_atom": 0.17, "unenhanced_sommerfeld_coefficient_mJ_per_K2_per_mol_of_atoms": 0.4, "density_g_per_cm3": 5.67, "volume_Å3_per_atom": 28.07, "magnetic_order": "none", "formation_energy_with_spin_orbit_eV_per_atom": -0.916, "band_gap_with_spin_orbit_eV": 0.0, "states_at_fermi_level_with_spin_orbit_per_eV_per_atom": 0.16, "dimensions_of_bonding": 3, "is_polar": false, "nearest_neighbours_Å": {"In–As": 2.67, "Ca–As": 2.97, "In–Bi": 3.23}, "neighbours": {"Ca1": "3 As (2 at 2.97 and 1 at 3.26 Å), 1 In at 3.28 Å and 3 Bi (2 at 3.35 and 1 at 3.37 Å)", "Ca2": "3 As (1 at 3.00 and 2 at 3.09 Å), 1 In at 3.12 Å and 2 Bi at 3.46 Å", "In": "1 As at 2.67 Å, 2 In at 2.94 Å, 4 Ca (1 at 3.12, 1 at 3.28 and 2 at 3.54 Å) and 3 Bi (2 at 3.23 and 1 at 3.66 Å)", "Bi": "3 In (2 at 3.23 and 1 at 3.66 Å), 5 Ca (2 at 3.35, 1 at 3.37 and 2 at 3.46 Å) and 2 Bi at 3.40 Å", "As": "1 In at 2.67 Å and 6 Ca at 2.97 to 3.26 Å"}, "shortest_distances_of_other_pairs_Å": {"Ca–Ca": 3.77}, "lowest_mixture_of_other_formulas": [{"formula": "Ca3InAs3", "space_group": "Pnma", "share_of_atoms": 0.467, "formation_energy_eV_per_atom": -1.196, "structure_is_by_analogy": true}, {"formula": "Ca5In2Bi6", "space_group": "Pbam", "share_of_atoms": 0.433, "formation_energy_eV_per_atom": -0.781, "structure_is_by_analogy": true}, {"formula": "CaIn2", "space_group": "P6_3/mmc", "share_of_atoms": 0.1, "formation_energy_eV_per_atom": -0.596, "structure_is_from": "the Materials Project"}], "energy_above_that_mixture_meV_per_atom": 34}, "structure": {"cell": {"a": 8.426, "b": 4.426, "c": 8.388, "beta": 116.19}, "sites": [["Ca", "2e", 0.0493, 0.25, 0.3384], ["Ca", "2e", 0.5623, 0.25, 0.701], ["In", "2e", 0.6192, 0.25, 0.0944], ["Bi", "2e", 0.1488, 0.25, 0.9903], ["As", "2e", 0.7212, 0.25, 0.4443]], "relaxed_in": "r²SCAN+rVV10", "before_relaxation": {"source": "a calculated one from the Alexandria database", "space_group": "P2_1/m", "cell": {"a": 8.416, "b": 4.529, "c": 8.503, "beta": 116.24}, "sites": [["Ca", "2e", 0.0499, 0.25, 0.341], ["Ca", "2e", 0.5618, 0.25, 0.7007], ["In", "2e", 0.616, 0.25, 0.0951], ["Bi", "2e", 0.1461, 0.25, 0.99], ["As", "2e", 0.7225, 0.25, 0.4471]]}}, "notes_on_the_results": {"notes": ["Through its 3 As, each Ca shares edges with 3 Ca, and corners with 9 Ca (Ca–As–Ca 86 to 163°). That count leaves out In and Bi.", "The formation energy is relative to fcc Ca, fcc In, rhombohedral Bi and grey As.", "No moments survive from a start with parallel spins."], "on_the_method": {"known_error": "On compounds with a large volume per atom in our tests, it missed measured formation enthalpies by 0.06 eV per atom and volumes by 1.7% on average. Its competing phases and elements may have used any of our builds. Put on one zero, their energies agreed within 0.13 meV per atom in nine of ten, but about one magnetic run in fifty ended in another state."}}, "run_times": {"relaxation_and_ground_state": ["The learned potential PET-MAD, first guess at the structure, which DFT may not use (10 atoms): 14 s on 4 vCPUs (AMD EPYC).", "r²SCAN+rVV10 single point, 2 runs (10 atoms): 14 s (120 k-points, light settings) and 21 s (32 k-points, spin-polarised) on 4 vCPUs (AMD EPYC).", "r²SCAN+rVV10 single point, 2 runs (10 atoms): 8 s (120 k-points, spin-polarised, light settings) and 14 s (336 k-points) on 16 vCPUs (AMD EPYC).", "r²SCAN+rVV10 relaxation (10 atoms, 144 k-points, 6 steps): 13 s on 16 vCPUs (AMD EPYC).", "r²SCAN+rVV10 single point with band energies (10 atoms, 168 k-points, bands at 258 k-points): 15 s on 16 vCPUs (AMD EPYC).", "r²SCAN+rVV10 single point with density of states (10 atoms, 64 k-points, 512-point k-mesh for the density of states): 14 s on 16 vCPUs (AMD EPYC).", "r²SCAN+rVV10+SOC single point with density of states (10 atoms, 64 k-points, 512-point k-mesh for the density of states): 44 s on 16 vCPUs (AMD EPYC).", "Together these used 32 vCPU-minutes."]}}